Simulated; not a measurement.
{"material": "amorphous SiO₂/largely crystalline HfO₂ with an oxide layer of 75% Ta and 25% Lu", "family": "dipole layers between amorphous silica and largely crystalline hafnia", "design": {"dopant": "Lu", "codopant": "Ta", "share": 75}, "added_cations_1e14_per_cm2": {"Lu": 1.81, "Ta": 5.44}, "method": "Learned potentials made this structure. NEP89 quenched the two films, and PET-MAD relaxed them, and then, with every mass set to 25 u, melted the middle of the stack at 5000 K, held it at 3200 K for 4.5 ps, cooled it to 1400 K in 9 ps and then to 100 K, and relaxed it. r²SCAN at 500 eV (PAW, Γ point, dipole correction) then relaxed it for up to 12 steps, towards 0.12 eV/Å. Atoms tagged 0 stayed where the potentials put them, and those tagged 2 moved as one body. The undoped stacks' and crystalline oxides' values were calculated beforehand in the DFT code, with the same PAW files. A threshold shift is the vacuum step of a blank, which is the same stack with a layer of HfO₂, less this stack's.", "check_against_measurements": "This method missed its check: for six elements, differences between mean shifts were 0.32 V off, where 0.25 was allowed and predicting no change gives 0.44. That supports a large change's direction, and not its size. The other quantities are unchecked. No measured shift was compared for Lu.", "limits": "There is no silicon channel, gate metal or fixed charge, and the layer was put at the interface by hand. The potentials have no explicit long-range electrostatics. PET-MAD's energies favour large dipoles more than r²SCAN's do, so it probably exaggerates differences between layers. The slab's free faces can set its gap. The melt's height is fixed by an assumed volume for each oxide, which the added thickness mostly repeats.", "note": "This is one small glass. Its step scatters from glass to glass by 0.6 to 1.2 V, depending on the layer, so only the mean of many is a prediction. A state's shares are as the DFT code divides it among the atoms, and another division would give other shares.", "zero_of_the_shifts": "The blank only adds HfO₂ to HfO₂, which should shift nothing, yet its vacuum step lies 0.26 ± 0.05 V from that of the stack with no layer, for an unknown cause. So the zero of these shifts is unsure by about that much, and those from the blank were mostly more negative than the measured ones.", "threshold_shift_of_all_cells_V": {"mean": 0.035, "standard_error": 0.078, "cells": 127, "mean_from_the_stack_with_no_layer": 0.296}, "r2SCAN": {"vacuum_step_hafnia_less_silica_eV": -3.258, "slab_gap_eV": 2.952, "highest_filled_state_shares": {"O": 0.92, "Si": 0.03, "Hf": 0.0, "Ta": 0.0, "Lu": 0.05}, "lowest_empty_state_shares": {"O": 0.4, "Si": 0.0, "Hf": 0.6, "Ta": 0.0, "Lu": 0.0}, "threshold_shift_V": 2.342, "largest_force_left_eV_per_angstrom": 0.119, "dopants": {"Lu": {"effective_coordination_number": 5.42, "oxygen_bond_angstrom": 2.204, "share_of_its_oxygens_on_Si": 0.6, "share_of_its_oxygens_on_Hf": 0.0}, "Ta": {"effective_coordination_number": 4.62, "oxygen_bond_angstrom": 1.922, "share_of_its_oxygens_on_Si": 0.26, "share_of_its_oxygens_on_Hf": 0.43}}, "Si_O_Si_bridges": 41, "oxygens_on_one_Si": 14, "O_O_bonds": 0}, "structure_from_the_learned_potentials": {"cell_angstrom": [10.5, 10.5, 30.0], "elements": "O O O O O O O O O O Si O O Si O Si O Si Si Si O O Si O Si Si O O O O O O O O O Si Si Si Si O O O O Si Si Si Si O O O O O O Si O Si Si Si O Si Si O O O Si O O O O O O O O O Hf O O Hf O O O O Hf Hf O Hf Hf O O O O O O O Hf Hf Hf O O O Hf O O O O Hf O O O O O Hf Hf O O O O Hf O O O Hf Hf O O Hf Hf O O O Hf O Hf O O Hf Hf O Hf O Hf O O O Ta Lu O O O Lu O O O O O O O O O Ta O Ta O O O O Ta Ta Ta O", "tags": "11111101011001100110110011000111111010000000110010101101010001010100000021221212222211112112111112211221111222121222221121212211222221111121221111111111111111111111111111", "positions_angstrom": [[3.606, 9.068, 11.896], [5.739, 8.025, 10.707], [9.19, 9.526, 10.887], [1.042, 0.173, 10.671], [10.03, 4.282, 10.664], [2.049, 4.706, 10.95], [4.453, 9.65, 6.957], [0.76, 0.225, 13.356], [8.537, 1.467, 6.509], [8.994, 6.787, 11.135], [5.14, 9.293, 11.553], [7.376, 3.233, 5.196], [0.946, 4.693, 7.198], [3.349, 5.147, 11.808], [5.629, 0.114, 10.744], [6.876, 3.673, 9.119], [5.668, 2.308, 6.721], [3.522, 2.492, 13.372], [0.983, 3.574, 10.569], [7.638, 4.477, 6.237], [7.527, 4.757, 10.123], [6.974, 2.116, 9.614], [7.037, 1.801, 5.981], [3.736, 7.984, 9.016], [1.303, 3.081, 15.622], [10.248, 10.191, 9.805], [4.227, 7.091, 6.61], [0.634, 2.072, 6.789], [2.06, 8.692, 7.091], [8.955, 5.478, 14.597], [2.998, 6.181, 12.958], [4.319, 5.825, 10.688], [10.37, 2.39, 15.175], [0.855, 2.454, 11.723], [8.585, 0.099, 15.931], [10.15, 5.696, 7.221], [9.419, 8.205, 11.854], [1.544, 3.213, 7.527], [5.978, 0.838, 9.368], [6.539, 0.26, 5.604], [0.088, 8.867, 8.923], [5.784, 6.479, 8.586], [7.687, 3.846, 7.735], [4.573, 2.698, 7.847], [6.887, 8.416, 13.83], [4.855, 7.043, 9.788], [0.469, 8.68, 7.341], [9.09, 5.178, 6.096], [8.452, 8.524, 13.243], [5.279, 3.87, 8.761], [6.652, 8.987, 15.338], [10.352, 9.984, 6.565], [2.987, 1.274, 12.454], [1.397, 0.957, 12.079], [9.738, 0.863, 8.696], [1.555, 9.632, 17.69], [5.798, 6.813, 6.979], [9.006, 5.436, 10.207], [4.536, 1.378, 8.803], [9.944, 0.983, 7.095], [3.575, 8.362, 7.427], [6.902, 4.304, 12.739], [6.461, 5.6, 6.15], [3.135, 10.038, 17.444], [6.073, 9.755, 6.82], [3.955, 3.768, 12.484], [9.519, 5.755, 8.714], [6.605, 8.215, 6.668], [3.15, 3.108, 7.186], [6.627, 10.364, 8.236], [1.504, 2.949, 9.115], [10.481, 7.232, 6.824], [4.636, 1.404, 22.987], [7.543, 3.016, 15.035], [1.134, 8.126, 24.376], [1.131, 9.38, 22.793], [8.268, 10.349, 18.803], [6.382, 5.541, 23.276], [4.554, 0.655, 19.432], [1.136, 6.654, 22.989], [6.382, 4.166, 24.746], [8.13, 9.382, 22.794], [9.883, 5.543, 23.276], [4.635, 2.874, 24.378], [0.923, 7.54, 15.019], [1.272, 4.218, 20.688], [9.867, 1.286, 19.339], [9.796, 5.07, 21.016], [8.133, 6.657, 22.986], [1.21, 5.708, 19.329], [2.972, 3.105, 19.848], [1.137, 4.128, 22.797], [6.494, 0.042, 20.978], [0.6, 9.87, 16.493], [2.951, 6.861, 19.176], [1.226, 9.299, 20.693], [3.029, 1.666, 18.403], [2.885, 1.726, 24.804], [2.883, 4.167, 24.755], [9.9, 0.01, 21.064], [7.866, 3.98, 20.665], [9.879, 1.728, 24.804], [2.885, 6.978, 24.804], [6.324, 5.266, 21.183], [7.943, 5.36, 19.21], [6.323, 6.8, 19.23], [0.376, 2.57, 20.322], [6.383, 9.418, 24.752], [8.134, 1.409, 22.978], [4.634, 6.656, 22.985], [2.815, 0.036, 21.201], [9.881, 0.292, 23.277], [4.578, 4.188, 20.64], [6.382, 6.975, 24.803], [9.883, 6.977, 24.802], [4.64, 9.381, 22.791], [4.631, 4.129, 22.795], [2.883, 0.292, 23.276], [1.36, 8.341, 18.698], [8.194, 2.12, 20.054], [1.132, 1.404, 22.993], [4.578, 9.502, 20.677], [4.635, 8.126, 24.376], [9.97, 7.995, 20.689], [2.884, 9.419, 24.745], [8.133, 2.876, 24.373], [6.49, 1.152, 19.028], [4.482, 2.437, 17.289], [8.134, 4.134, 22.791], [6.388, 1.725, 24.801], [8.133, 8.126, 24.377], [9.882, 4.169, 24.748], [6.386, 0.289, 23.276], [2.937, 5.34, 21.212], [1.803, 2.446, 17.034], [9.73, 6.448, 19.361], [8.189, 9.165, 20.604], [6.535, 8.003, 20.806], [1.133, 2.877, 24.381], [9.563, 2.365, 17.695], [2.884, 5.539, 23.281], [9.878, 9.419, 24.749], [9.988, 6.11, 17.465], [4.625, 5.585, 19.173], [10.336, 6.19, 15.669], [2.493, 8.09, 13.344], [6.001, 9.362, 12.924], [1.248, 0.272, 18.944], [5.995, 2.985, 19.962], [10.22, 9.363, 14.598], [4.806, 2.049, 14.352], [0.352, 8.177, 12.567], [6.999, 2.048, 17.203], [4.659, 8.223, 19.129], [6.029, 10.029, 17.546], [8.196, 7.895, 18.798], [5.608, 4.582, 15.569], [6.254, 7.477, 17.255], [0.981, 4.679, 15.709], [4.548, 8.632, 16.758], [3.352, 7.254, 17.245], [7.09, 5.074, 14.253], [2.824, 8.056, 20.82], [8.974, 7.968, 16.046], [3.895, 8.676, 15.082], [2.398, 2.885, 14.474], [7.701, 8.958, 17.024], [8.776, 1.947, 16.086], [5.664, 2.772, 15.861], [6.522, 6.843, 13.862]]}, "structure_after_r2SCAN": {"cell_angstrom": [10.5, 10.5, 30.0], "elements": "O O O O O O O O O O Si O O Si O Si O Si Si Si O O Si O Si Si O O O O O O O O O Si Si Si Si O O O O Si Si Si Si O O O O O O Si O Si Si Si O Si Si O O O Si O O O O O O O O O Hf O O Hf O O O O Hf Hf O Hf Hf O O O O O O O Hf Hf Hf O O O Hf O O O O Hf O O O O O Hf Hf O O O O Hf O O O Hf Hf O O Hf Hf O O O Hf O Hf O O Hf Hf O Hf O Hf O O O Ta Lu O O O Lu O O O O O O O O O Ta O Ta O O O O Ta Ta Ta O", "tags": "11111101011001100110110011000111111010000000110010101101010001010100000021221212222211112112111112211221111222121222221121212211222221111121221111111111111111111111111111", "positions_angstrom": [[3.563, 9.103, 11.736], [5.755, 8.024, 10.698], [9.196, 9.566, 10.859], [1.103, 0.145, 10.585], [10.028, 4.271, 10.686], [2.038, 4.67, 10.992], [4.453, 9.65, 6.957], [1.052, 0.105, 13.262], [8.537, 1.467, 6.509], [8.944, 6.788, 11.096], [5.114, 9.306, 11.48], [7.376, 3.233, 5.196], [0.946, 4.693, 7.198], [3.36, 5.166, 11.773], [5.654, 0.131, 10.748], [6.876, 3.673, 9.119], [5.668, 2.308, 6.721], [3.668, 2.493, 13.187], [0.977, 3.548, 10.57], [7.638, 4.477, 6.237], [7.527, 4.754, 10.119], [6.974, 2.117, 9.617], [7.037, 1.801, 5.981], [3.736, 7.984, 9.016], [1.398, 3.079, 15.379], [10.266, 10.202, 9.772], [4.227, 7.091, 6.61], [0.634, 2.072, 6.789], [2.06, 8.692, 7.091], [9.032, 5.562, 14.325], [2.999, 6.202, 12.925], [4.292, 5.848, 10.646], [10.49, 2.359, 14.907], [0.872, 2.39, 11.701], [8.609, 0.116, 15.653], [10.15, 5.696, 7.221], [9.378, 8.206, 11.769], [1.544, 3.213, 7.527], [5.978, 0.838, 9.368], [6.539, 0.26, 5.604], [0.088, 8.867, 8.923], [5.784, 6.479, 8.586], [7.687, 3.846, 7.735], [4.573, 2.698, 7.847], [6.861, 8.44, 13.705], [4.859, 7.056, 9.767], [0.469, 8.68, 7.341], [9.09, 5.178, 6.096], [8.413, 8.592, 13.14], [5.279, 3.87, 8.761], [6.624, 9.005, 15.225], [10.352, 9.984, 6.565], [3.131, 1.317, 12.227], [1.54, 0.921, 11.96], [9.738, 0.863, 8.696], [1.611, 9.674, 17.445], [5.798, 6.813, 6.979], [9.004, 5.416, 10.189], [4.536, 1.378, 8.803], [9.944, 0.983, 7.095], [3.575, 8.362, 7.427], [6.896, 4.322, 12.584], [6.461, 5.6, 6.15], [3.194, 10.06, 17.206], [6.073, 9.755, 6.82], [4.077, 3.821, 12.391], [9.519, 5.755, 8.714], [6.605, 8.215, 6.668], [3.15, 3.108, 7.186], [6.627, 10.364, 8.236], [1.504, 2.949, 9.115], [10.481, 7.232, 6.824], [4.687, 1.42, 22.712], [7.66, 3.081, 14.836], [1.185, 8.141, 24.101], [1.182, 9.395, 22.518], [8.352, 10.357, 18.541], [6.433, 5.556, 23.001], [4.598, 0.69, 19.234], [1.187, 6.669, 22.713], [6.433, 4.182, 24.471], [8.181, 9.397, 22.518], [9.934, 5.558, 23.001], [4.686, 2.889, 24.103], [0.996, 7.614, 14.952], [1.331, 4.243, 20.4], [9.931, 1.314, 19.068], [9.847, 5.103, 20.749], [8.184, 6.672, 22.711], [1.265, 5.722, 19.044], [3.019, 3.137, 19.596], [1.187, 4.144, 22.521], [6.565, 0.072, 20.713], [0.605, 9.996, 16.309], [3.01, 6.879, 18.877], [1.282, 9.305, 20.42], [3.102, 1.68, 18.157], [2.936, 1.742, 24.529], [2.934, 4.183, 24.479], [9.943, 0.038, 20.806], [7.909, 4.003, 20.384], [9.93, 1.743, 24.528], [2.936, 6.993, 24.529], [6.37, 5.301, 20.916], [7.988, 5.371, 18.942], [6.371, 6.811, 18.995], [0.418, 2.595, 20.073], [6.434, 9.433, 24.476], [8.185, 1.425, 22.702], [4.684, 6.672, 22.71], [2.861, 0.052, 20.951], [9.932, 0.307, 23.002], [4.622, 4.211, 20.361], [6.433, 6.99, 24.528], [9.934, 6.993, 24.527], [4.69, 9.396, 22.516], [4.681, 4.144, 22.52], [2.934, 0.307, 23.001], [1.41, 8.35, 18.405], [8.255, 2.156, 19.752], [1.183, 1.42, 22.718], [4.638, 9.522, 20.404], [4.686, 8.141, 24.101], [10.046, 8.013, 20.426], [2.935, 9.434, 24.47], [8.184, 2.891, 24.097], [6.526, 1.185, 18.755], [4.636, 2.387, 17.128], [8.184, 4.149, 22.515], [6.439, 1.74, 24.526], [8.183, 8.141, 24.102], [9.933, 4.184, 24.472], [6.437, 0.304, 23.0], [2.987, 5.368, 20.947], [1.887, 2.501, 16.821], [9.785, 6.454, 19.083], [8.257, 9.183, 20.342], [6.582, 8.038, 20.559], [1.184, 2.893, 24.105], [9.681, 2.383, 17.422], [2.935, 5.555, 23.006], [9.929, 9.434, 24.473], [9.977, 6.007, 17.196], [4.676, 5.595, 18.905], [10.422, 6.185, 15.427], [2.477, 8.146, 13.202], [5.906, 9.389, 12.891], [1.324, 0.285, 18.725], [6.059, 3.027, 19.707], [10.258, 9.396, 14.42], [4.959, 2.025, 14.154], [0.296, 8.137, 12.509], [7.129, 2.044, 16.959], [4.709, 8.235, 18.879], [6.078, 10.054, 17.386], [8.26, 7.905, 18.591], [5.706, 4.591, 15.418], [6.336, 7.488, 17.063], [1.062, 4.678, 15.417], [4.642, 8.676, 16.509], [3.47, 7.263, 16.975], [7.152, 5.109, 14.071], [2.87, 8.074, 20.538], [9.019, 7.99, 15.878], [3.931, 8.76, 14.87], [2.546, 2.837, 14.305], [7.775, 8.981, 16.833], [8.887, 1.956, 15.818], [5.78, 2.778, 15.66], [6.522, 6.867, 13.729]]}, "run_times": ["melt and quench of 2 cells with the learned potential PET-MAD, 64 runs (170 atoms): 3,289 to 6,056 s each on 4 vCPUs (AMD EPYC, Intel Xeon).", "r²SCAN relaxation, 127 runs (170 atoms): 133 to 1,243 s each on 16 vCPUs (AMD EPYC, Intel Xeon).", "HSE06 single point, 4 runs (170 atoms): 658 to 1,104 s each on 16 vCPUs (AMD EPYC, Intel Xeon)."]}